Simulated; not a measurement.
{"formula": "Sr2Ca5Ni2", "space_group": "Cmce", "property": "magnetic ground state among collinear orders", "method": {"name": "r²SCAN", "program": "dft", "known_error": "On metals of V to Ni other than oxides and halides in our tests, it told rightly whether a magnet has a net moment or is an antiferromagnet in 82 of 96, made strong magnets' net moments 14% too large on average, and gave moments to 13 of 22 that have no magnetic order. Its competing phases and elements may have used any of our builds. Put on one zero, their energies agreed within 0.13 meV per atom in nine of ten, but about one magnetic run in fifty ended in another state."}, "notes": ["The moments are spins alone, and a site's is that within a sphere whose radius is about 0.4 of its atom's shortest bond."], "caution": "Some of these results are doubtful; see the notes after them.", "values": {"magnetic_order": "antiferromagnetic", "kind_of_order_is_decided_in_this_method": true, "net_moment_μB_per_formula_unit": 0.0, "site_moments_μB": {"Ni": [0.07, -0.07]}}, "structure": {"cell": {"a": 21.494, "b": 7.687, "c": 7.7}, "sites": [["Sr", "8d", 0.2277, 0, 0], ["Ca", "4a", 0, 0, 0], ["Ca", "16g", 0.0916, 0.1718, 0.3287], ["Ni", "8f", 0, 0.1076, 0.6075]], "relaxed_in": "r²SCAN", "starting_structure": "a calculated one from the Alexandria database"}, "ground_state": {"method": "r²SCAN", "program": "dft", "energy_above_hull_meV_per_atom": 57}, "notes_on_the_results": {"notes": ["By their coarse meshes of k-points, the list's energies can be several meV off.", "Spins are opposed in all of the Ni–Ni pairs at 2.34 Å. The spins form alternating (010) layers, 1.6 to 2.2 Å apart. Only some starts reach its moments, and DFT often gives such a metal moments that the real one lacks, so this one's may not be real.", "This is the lowest state found from seven collinear starts. The list's distances and energies, per Ni, are from rougher runs with fewer k-points, on the structure relaxed from parallel spins. With the two compared states relaxed and with the full k-points, this state lies 16.5 meV per Ni below the state without moments."]}}